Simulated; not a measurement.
{"formula": "TlSrHoCl6", "space_group": "P-31c", "property": "effective masses", "method": {"name": "r²SCAN+rVV10 without spin–orbit coupling or phonons, as the bare bands' conductivity masses, averaged over each edge's carriers at 300 K", "program": "Our DFT code and BoltzTraP2 26.3.1", "known_error": "Without spin–orbit coupling, masses in compounds of Tl, Pb, Bi, Po or At can be far off, and in our tests on two lead chalcogenides were about four times the measured ones or more."}, "notes": ["A carrier's mass is the harmonic mean over directions.", "The distance to the next band is the least at one k-point, among the states within 0.1 eV of the edge.", "Spin–orbit coupling on its heavy atoms can change the masses markedly.", "Real 4f levels, which are left out, can lie within the gap, and then take the place of a band edge.", "The remaining notes are on the crystal's structure and ground state.", "Ho is calculated as trivalent, with its 4f electrons held in the core, so their moment and levels are left out. Its PAW file is pslibrary's, regenerated with an added f projector that was set by agreement with VASP.", "The gap in r²SCAN+rVV10 is usually too narrow, but the 4f levels that are left out, above all Pr's and Tb's, can really lie inside a wide gap, and make the real one narrower still.", "With spin–orbit coupling a gap in r²SCAN+rVV10 is usually too narrow, so it needn't be nearer the real one than the gap without.", "The ground state's values with spin–orbit coupling are our DFT code's without it, plus the changes that VASP finds in r²SCAN, since our DFT code can't add it with our PAW files that hold 4f electrons in the core."], "caution": "The crystal's structure or ground state is in some doubt; see the notes after the results.", "values": {"electron_mass_mₑ": 1.6, "electron_masses_by_direction_mₑ": {"in the ab plane": 2.3, "along c": 1.1}, "electron_density_of_states_mass_mₑ": 3.3, "effective_density_of_conduction_states_at_300_K_per_cm3": 1.5e+20, "conduction_bottom_at": "M", "distance_to_the_next_conduction_band_eV": 0.05, "hole_mass_mₑ": 0.95, "hole_masses_by_direction_mₑ": {"in the ab plane": 0.94, "along c": 0.98}, "hole_density_of_states_mass_mₑ": 0.91, "effective_density_of_valence_states_at_300_K_per_cm3": 2.2e+19, "valence_top_at": "Γ", "distance_to_the_next_valence_band_eV": 0.35}, "structure": {"cell": {"a": 7.29, "c": 12.607}, "sites": [["Tl", "2b", 0, 0, 0], ["Sr", "2c", "1/3", "2/3", 0.25], ["Ho", "2d", "2/3", "1/3", 0.25], ["Cl", "12i", 0.0269, 0.3838, 0.631]], "relaxed_in": "r²SCAN+rVV10", "starting_structure": "a calculated one from the Alexandria database"}, "ground_state": {"method": "r²SCAN+rVV10", "program": "our DFT code", "energy_above_hull_meV_per_atom": 54, "magnetic_order_without_4f_moments": "none"}, "notes_on_the_results": {"notes": ["The remaining notes are on the crystal's structure and ground state.", "The ground state's band edges weren't searched for again with spin–orbit coupling, so its gap with that may be too wide."]}, "run_times": {"this_property": ["Our DFT code, r²SCAN+rVV10 single point with band energies, 6 runs (18 atoms, 32 k-points): from 25 s (bands at 24 k-points) to 53 s (bands at 320 k-points) on 16 vCPUs (Intel Xeon), summing to 3.5 min.", "BoltzTraP2, band interpolation and Boltzmann transport (18 atoms, 8 bands, 269 irreducible k-points): 14 s on 4 vCPUs (Intel Xeon).", "Together these used 58 vCPU-minutes."]}}